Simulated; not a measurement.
{"material": "amorphous SiO₂/largely crystalline HfO₂ with an oxide layer of La, at 3.6×10¹⁴ cations/cm²", "family": "thinner and thicker dipole layers between amorphous silica and largely crystalline hafnia", "design": {"dopant": "La", "codopant": null, "share": 50, "cations": 4}, "added_cations_1e14_per_cm2": {"La": 3.63}, "method": "Learned potentials made this structure. NEP89 quenched the two films, and PET-MAD relaxed them, and then, with every mass set to 25 u, melted the middle of the stack at 5000 K, held it at 3200 K for 4.5 ps, cooled it to 1400 K in 9 ps and then to 100 K, and relaxed it. r²SCAN at 500 eV (PAW, Γ point, dipole correction) then relaxed it for up to 12 steps, towards 0.12 eV/Å. Atoms tagged 0 stayed where the potentials put them, and those tagged 2 moved as one body. The undoped stacks' and crystalline oxides' values were calculated beforehand in the DFT code, with the same PAW files. A threshold shift is the vacuum step of a blank, which is the same stack with a layer of HfO₂, less this stack's. The blank's layer has as many cations as this one. What HSE06 adds to the blank is taken from a blank with eight. No cell was tested for whether bonds still join the silica to the hafnia.", "check_against_measurements": "At this dose the method failed its check. With La, Al and Y, mean shifts from the blank were 0.165 V off, where predicting no shift gives 0.166, though the three came out in the measured order. From the stack with no layer, which wasn't the check's zero, they were 0.05 V off. The measured values were interpolated or scaled from other doses, and the other elements and quantities are unchecked at this one. Measured with La alone, in other stacks: −55 mV for each 10¹⁴/cm² (Suarez-Segovia et al., IEEE Electron Device Letters), and −0.35 V from a cap of unknown dose (Sato et al., VLSI Symposium 2008).", "limits": "There is no silicon channel, gate metal or fixed charge, and the layer was put at the interface by hand. The potentials have no explicit long-range electrostatics. PET-MAD's energies favour large dipoles more than r²SCAN's do, so it probably exaggerates differences between layers. The slab's free faces can set its gap. The melt's height is fixed by an assumed volume for each oxide, which the added thickness mostly repeats.", "note": "This is one small glass. Its step scatters from glass to glass by 0.6 to 1.2 V, depending on the layer, so only the mean of many is a prediction. A state's shares are as the DFT code divides it among the atoms, and another division would give other shares.", "zero_of_the_shifts": "The blank only adds HfO₂ to HfO₂, which should shift nothing, yet its vacuum step lies 0.21 ± 0.05 V from that of the stack with no layer, for an unknown cause. So the zero of these shifts is unsure by about that much, and those from the blank were mostly more negative than the measured ones.", "threshold_shift_of_all_cells_V": {"mean": -0.358, "standard_error": 0.069, "cells": 128, "mean_from_the_stack_with_no_layer": -0.145}, "r2SCAN": {"vacuum_step_hafnia_less_silica_eV": -0.752, "slab_gap_eV": 4.221, "highest_filled_state_shares": {"O": 0.95, "Si": 0.03, "Hf": 0.01, "La": 0.02}, "lowest_empty_state_shares": {"O": 0.4, "Si": 0.0, "Hf": 0.6, "La": 0.0}, "threshold_shift_V": -0.662, "largest_force_left_eV_per_angstrom": 0.099, "dopants": {"La": {"effective_coordination_number": 4.76, "oxygen_bond_angstrom": 2.382, "share_of_its_oxygens_on_Si": 0.4, "share_of_its_oxygens_on_Hf": 0.67}}, "Si_O_Si_bridges": 44, "oxygens_on_one_Si": 8, "O_O_bonds": 0}, "structure_from_the_learned_potentials": {"cell_angstrom": [10.5, 10.5, 28.0], "elements": "O O O O O Si Si Si Si O Si Si O O O O O O O O Si Si O O Si Si O O O O Si O O Si Si O O Si O O Si Si Si Si O Si O O O O O O Si Si O O O Si O O O O O Si O O O O O Si O O Hf O Hf Hf Hf Hf O O O O O O O O O O O Hf O O O O O O O O O O O O O O Hf Hf Hf O O O O O Hf Hf Hf O O O O O Hf Hf Hf Hf Hf Hf O Hf O Hf Hf O O O O O Hf Hf O O Hf O O O O O O La La La La O O O", "tags": "0110100111100100111001010110001111000011111110111000011100000000001110012211112111212112212221211212122112122121212112121221222211221111212221121111111111", "positions_angstrom": [[1.5, 6.109, 8.612], [10.443, 1.982, 11.548], [7.419, 8.707, 13.93], [9.453, 1.032, 5.286], [0.124, 9.796, 11.55], [4.208, 8.184, 6.291], [9.647, 2.476, 6.08], [8.452, 5.409, 12.025], [0.728, 8.496, 10.855], [3.924, 9.324, 10.727], [7.989, 4.096, 9.526], [3.072, 6.487, 8.479], [7.533, 4.379, 7.982], [9.894, 4.603, 12.093], [8.498, 3.562, 5.667], [2.8, 2.696, 7.605], [2.329, 1.51, 9.954], [1.671, 3.778, 11.026], [4.324, 7.22, 12.491], [9.347, 2.106, 7.644], [7.524, 4.675, 6.395], [0.02, 3.516, 11.051], [7.769, 8.031, 7.724], [4.364, 2.99, 10.857], [6.704, 9.218, 7.754], [0.438, 7.309, 8.847], [8.538, 6.814, 12.741], [3.265, 4.152, 5.52], [8.193, 6.123, 6.011], [9.105, 8.671, 5.484], [2.782, 2.51, 11.167], [6.24, 2.285, 12.735], [9.161, 0.529, 9.776], [5.837, 2.282, 11.118], [9.963, 10.041, 5.797], [0.976, 9.902, 5.277], [5.645, 8.907, 6.569], [2.952, 1.328, 8.469], [5.774, 0.68, 10.904], [2.812, 2.05, 12.684], [8.37, 7.407, 14.275], [3.548, 7.808, 11.231], [9.649, 0.585, 11.32], [6.428, 3.638, 13.73], [10.208, 7.261, 10.338], [2.338, 2.895, 6.048], [8.447, 0.534, 12.337], [3.626, 6.74, 9.991], [7.896, 5.412, 10.484], [3.351, 7.867, 7.644], [0.69, 3.065, 5.916], [9.98, 10.101, 7.419], [4.397, 5.188, 6.158], [4.983, 10.208, 9.88], [5.944, 9.132, 9.176], [7.358, 4.587, 12.874], [5.934, 4.643, 5.955], [2.359, 10.478, 5.893], [3.961, 5.355, 7.727], [3.424, 9.337, 5.471], [2.252, 0.192, 7.525], [2.692, 1.472, 5.298], [4.458, 0.77, 8.733], [8.807, 7.499, 6.617], [10.143, 7.243, 7.48], [4.354, 6.725, 5.544], [1.23, 8.695, 9.284], [9.576, 3.665, 9.717], [6.975, 2.975, 10.183], [9.003, 0.622, 8.201], [7.481, 0.161, 7.771], [1.957, 7.895, 11.727], [3.905, 5.065, 22.294], [5.055, 3.314, 22.719], [9.83, 8.543, 18.749], [7.028, 3.348, 17.141], [4.717, 8.483, 18.718], [1.986, 10.323, 17.305], [10.305, 3.323, 22.722], [5.252, 10.409, 14.135], [6.039, 10.377, 19.078], [5.806, 5.121, 17.148], [2.613, 3.321, 22.669], [3.445, 3.564, 18.326], [5.375, 5.065, 20.905], [0.496, 3.314, 19.085], [0.789, 4.993, 17.072], [5.374, 8.566, 20.902], [10.301, 10.322, 22.717], [7.215, 0.143, 13.843], [7.859, 10.321, 22.668], [7.901, 8.57, 20.711], [5.376, 1.568, 20.9], [8.868, 10.324, 18.898], [2.61, 10.318, 22.665], [3.573, 10.162, 18.581], [3.651, 6.84, 18.314], [2.654, 1.573, 20.71], [7.923, 0.372, 15.591], [2.652, 8.572, 20.705], [0.897, 10.401, 19.154], [5.052, 10.317, 22.715], [5.05, 6.815, 22.717], [7.016, 3.114, 15.117], [7.348, 6.698, 17.36], [1.24, 10.323, 21.192], [4.595, 1.55, 18.559], [7.903, 5.069, 20.713], [10.301, 6.819, 22.719], [5.963, 3.266, 19.04], [7.858, 6.824, 22.668], [2.414, 3.554, 15.22], [6.493, 3.317, 21.193], [10.023, 1.478, 18.769], [1.243, 3.324, 21.194], [2.837, 9.235, 15.882], [8.844, 6.774, 18.79], [7.905, 1.572, 20.712], [8.26, 8.56, 17.299], [7.862, 3.321, 22.67], [4.632, 5.16, 18.747], [3.902, 8.566, 22.291], [9.153, 8.57, 22.296], [10.134, 5.213, 18.685], [6.489, 6.817, 21.193], [9.156, 5.069, 22.297], [2.608, 6.822, 22.661], [3.908, 1.567, 22.293], [8.345, 1.968, 17.776], [1.854, 3.242, 17.056], [6.491, 10.318, 21.193], [0.124, 8.572, 20.906], [3.181, 1.519, 16.935], [5.802, 1.524, 17.024], [9.861, 7.466, 14.845], [6.122, 6.828, 19.115], [9.156, 1.572, 22.297], [7.4, 10.409, 17.446], [0.126, 1.576, 20.906], [2.654, 5.067, 20.708], [1.238, 6.821, 21.19], [0.782, 6.852, 19.104], [0.482, 8.921, 17.187], [0.124, 5.071, 20.904], [7.35, 6.62, 15.304], [4.901, 4.073, 13.937], [0.663, 1.522, 17.09], [1.283, 7.149, 16.017], [3.982, 1.765, 14.68], [2.997, 5.089, 13.316], [4.838, 8.148, 14.779], [5.749, 8.54, 17.036], [8.429, 4.776, 17.483], [3.153, 6.532, 14.88]]}, "structure_after_r2SCAN": {"cell_angstrom": [10.5, 10.5, 28.0], "elements": "O O O O O Si Si Si Si O Si Si O O O O O O O O Si Si O O Si Si O O O O Si O O Si Si O O Si O O Si Si Si Si O Si O O O O O O Si Si O O O Si O O O O O Si O O O O O Si O O Hf O Hf Hf Hf Hf O O O O O O O O O O O Hf O O O O O O O O O O O O O O Hf Hf Hf O O O O O Hf Hf Hf O O O O O Hf Hf Hf Hf Hf Hf O Hf O Hf Hf O O O O O Hf Hf O O Hf O O O O O O La La La La O O O", "tags": "0110100111100100111001010110001111000011111110111000011100000000001110012211112111212112212221211212122112122121212112121221222211221111212221121111111111", "positions_angstrom": [[1.5, 6.109, 8.612], [10.369, 2.044, 11.571], [7.115, 8.946, 13.685], [9.453, 1.032, 5.286], [0.037, 9.833, 11.56], [4.208, 8.184, 6.291], [9.647, 2.476, 6.08], [8.335, 5.539, 11.994], [0.657, 8.554, 10.833], [3.883, 9.377, 10.682], [7.913, 4.155, 9.538], [3.072, 6.487, 8.479], [7.533, 4.379, 7.982], [9.783, 4.704, 12.081], [8.498, 3.562, 5.667], [2.8, 2.696, 7.605], [2.247, 1.524, 9.912], [1.552, 3.847, 10.956], [4.258, 7.319, 12.464], [9.347, 2.106, 7.644], [7.524, 4.675, 6.395], [-0.089, 3.576, 11.064], [7.769, 8.031, 7.724], [4.234, 3.015, 10.718], [6.704, 9.218, 7.754], [0.431, 7.31, 8.852], [8.372, 6.949, 12.71], [3.265, 4.152, 5.52], [8.193, 6.123, 6.011], [9.105, 8.671, 5.484], [2.663, 2.573, 11.099], [6.046, 2.463, 12.678], [9.147, 0.55, 9.772], [5.702, 2.373, 11.055], [9.963, 10.041, 5.797], [0.976, 9.902, 5.277], [5.645, 8.907, 6.569], [2.952, 1.328, 8.469], [5.736, 0.744, 10.922], [2.659, 2.113, 12.603], [8.02, 7.665, 14.174], [3.507, 7.873, 11.189], [9.57, 0.645, 11.332], [6.094, 3.912, 13.567], [10.184, 7.272, 10.336], [2.338, 2.895, 6.048], [8.327, 0.661, 12.29], [3.606, 6.767, 9.987], [7.83, 5.508, 10.434], [3.351, 7.867, 7.644], [0.69, 3.065, 5.916], [9.98, 10.101, 7.419], [4.397, 5.188, 6.158], [4.988, 10.235, 9.884], [5.958, 9.159, 9.191], [7.208, 4.72, 12.796], [5.934, 4.643, 5.955], [2.359, 10.478, 5.893], [3.961, 5.355, 7.727], [3.424, 9.337, 5.471], [2.252, 0.192, 7.525], [2.692, 1.472, 5.298], [4.458, 0.77, 8.733], [8.807, 7.499, 6.617], [10.143, 7.243, 7.48], [4.354, 6.725, 5.544], [1.177, 8.726, 9.268], [9.476, 3.687, 9.732], [6.856, 3.061, 10.154], [9.003, 0.622, 8.201], [7.481, 0.161, 7.771], [1.909, 7.95, 11.68], [3.26, 5.582, 22.106], [4.41, 3.831, 22.531], [9.27, 9.056, 18.538], [6.466, 3.859, 17.026], [4.139, 8.987, 18.511], [1.44, 10.819, 17.152], [9.66, 3.84, 22.535], [4.86, 10.649, 13.912], [5.463, 10.874, 18.885], [5.24, 5.633, 16.976], [1.968, 3.838, 22.482], [2.862, 4.092, 18.125], [4.731, 5.582, 20.717], [-0.09, 3.815, 18.91], [0.248, 5.435, 16.871], [4.73, 9.084, 20.715], [9.657, 10.84, 22.53], [6.841, 0.364, 13.595], [7.215, 10.838, 22.48], [7.257, 9.088, 20.523], [4.731, 2.085, 20.712], [8.306, 10.835, 18.729], [1.965, 10.835, 22.478], [2.993, 10.666, 18.486], [3.06, 7.35, 18.068], [2.009, 2.09, 20.523], [7.33, 0.769, 15.375], [2.008, 9.089, 20.518], [0.32, 10.923, 18.965], [4.407, 10.834, 22.528], [4.405, 7.332, 22.53], [6.491, 3.541, 15.055], [6.808, 7.209, 17.224], [0.596, 10.84, 21.005], [4.015, 2.039, 18.424], [7.258, 5.586, 20.525], [9.656, 7.337, 22.531], [5.362, 3.775, 18.871], [7.214, 7.341, 22.481], [2.005, 3.921, 15.007], [5.849, 3.834, 21.005], [9.465, 1.988, 18.561], [0.599, 3.841, 21.007], [2.439, 9.705, 15.848], [8.283, 7.276, 18.638], [7.26, 2.09, 20.524], [7.715, 9.066, 17.13], [7.217, 3.838, 22.482], [4.044, 5.67, 18.556], [3.258, 9.083, 22.103], [8.508, 9.087, 22.108], [9.584, 5.704, 18.484], [5.845, 7.334, 21.006], [8.511, 5.587, 22.109], [1.964, 7.339, 22.474], [3.263, 2.084, 22.106], [7.773, 2.434, 17.571], [1.326, 3.71, 16.813], [5.846, 10.836, 21.005], [-0.52, 9.089, 20.718], [2.638, 1.996, 16.819], [5.226, 2.006, 16.87], [9.44, 7.782, 14.878], [5.509, 7.336, 18.941], [8.512, 2.089, 22.11], [6.848, 10.924, 17.272], [-0.519, 2.093, 20.719], [2.009, 5.584, 20.521], [0.594, 7.338, 21.002], [0.219, 7.364, 18.875], [-0.056, 9.445, 16.99], [-0.52, 5.588, 20.716], [6.897, 6.984, 15.179], [4.556, 4.34, 13.558], [0.11, 2.023, 16.884], [0.928, 7.61, 16.032], [3.7, 2.021, 14.656], [2.574, 5.39, 13.216], [4.447, 8.447, 14.639], [5.237, 8.985, 16.875], [7.868, 5.25, 17.376], [2.656, 6.945, 14.697]]}, "run_times": ["melt and quench of 2 cells with the learned potential PET-MAD, 64 runs (154 atoms): 1,943 to 4,357 s each on 4 vCPUs (AMD EPYC, Intel Xeon).", "r²SCAN relaxation, 128 runs (154 atoms): 103 to 865 s each on 16 vCPUs (AMD EPYC, Intel Xeon).", "HSE06 single point, 4 runs (154 atoms): 361 to 417 s each on 16 vCPUs (AMD EPYC)."]}